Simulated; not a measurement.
{"material": "amorphous SiO₂/largely crystalline HfO₂ with an oxide layer of 50% Lu and 50% Tl", "family": "dipole layers between amorphous silica and largely crystalline hafnia", "design": {"dopant": "Tl", "codopant": "Lu", "share": 50}, "added_cations_1e14_per_cm2": {"Lu": 3.63, "Tl": 3.63}, "method": "Learned potentials made this structure. NEP89 quenched the two films, and PET-MAD relaxed them, and then, with every mass set to 25 u, melted the middle of the stack at 5000 K, held it at 3200 K for 4.5 ps, cooled it to 1400 K in 9 ps and then to 100 K, and relaxed it. r²SCAN at 500 eV (PAW, Γ point, dipole correction) then relaxed it for up to 12 steps, towards 0.12 eV/Å. Atoms tagged 0 stayed where the potentials put them, and those tagged 2 moved as one body. The undoped stacks' and crystalline oxides' values were calculated beforehand in the DFT code, with the same PAW files. A threshold shift is the vacuum step of a blank, which is the same stack with a layer of HfO₂, less this stack's.", "check_against_measurements": "This method missed its check: for six elements, differences between mean shifts were 0.32 V off, where 0.25 was allowed and predicting no change gives 0.44. That supports a large change's direction, and not its size. The other quantities are unchecked. No measured shift was compared for Lu. No measured shift was compared for Tl.", "limits": "There is no silicon channel, gate metal or fixed charge, and the layer was put at the interface by hand. The potentials have no explicit long-range electrostatics. PET-MAD's energies favour large dipoles more than r²SCAN's do, so it probably exaggerates differences between layers. The slab's free faces can set its gap. The melt's height is fixed by an assumed volume for each oxide, which the added thickness mostly repeats.", "note": "This is one small glass. Its step scatters from glass to glass by 0.6 to 1.2 V, depending on the layer, so only the mean of many is a prediction. A state's shares are as the DFT code divides it among the atoms, and another division would give other shares.", "zero_of_the_shifts": "The blank only adds HfO₂ to HfO₂, which should shift nothing, yet its vacuum step lies 0.26 ± 0.05 V from that of the stack with no layer, for an unknown cause. So the zero of these shifts is unsure by about that much, and those from the blank were mostly more negative than the measured ones.", "threshold_shift_of_all_cells_V": {"mean": -0.734, "standard_error": 0.084, "cells": 125, "mean_from_the_stack_with_no_layer": -0.454}, "r2SCAN": {"vacuum_step_hafnia_less_silica_eV": -0.079, "slab_gap_eV": 3.618, "highest_filled_state_shares": {"O": 0.77, "Si": 0.0, "Hf": 0.05, "Lu": 0.0, "Tl": 0.18}, "lowest_empty_state_shares": {"O": 0.29, "Si": 0.02, "Hf": 0.02, "Lu": 0.01, "Tl": 0.67}, "threshold_shift_V": -1.446, "largest_force_left_eV_per_angstrom": 0.09, "dopants": {"Lu": {"effective_coordination_number": 5.2, "oxygen_bond_angstrom": 2.211, "share_of_its_oxygens_on_Si": 0.74, "share_of_its_oxygens_on_Hf": 0.47}, "Tl": {"effective_coordination_number": 4.59, "oxygen_bond_angstrom": 2.79, "share_of_its_oxygens_on_Si": 0.75, "share_of_its_oxygens_on_Hf": 0.55}}, "Si_O_Si_bridges": 38, "oxygens_on_one_Si": 20, "O_O_bonds": 0}, "structure_from_the_learned_potentials": {"cell_angstrom": [10.5, 10.5, 29.0], "elements": "O Si Si O O O Si O O O O Si O Si Si O Si Si O O O Si Si O O O O O O O O O Si O O O Si Si O O O Si O O O O Si O Si O Si O O O O Si O O Si Si O O Si Si O O Si O Si O O O Hf O O Hf O O Hf O O O Hf Hf Hf O O Hf O O Hf O O Hf O O O Hf O O O O O O Hf Hf O O O O O O O O O O O Hf Hf O O O O O O Hf Hf O O Hf O O Hf Hf Hf O O O O Hf O Hf Hf Hf O Lu Tl O Lu Lu O Tl O O O Tl Tl O O Lu", "tags": "1101111001111010111110111011011110010100000000110000011001111100100100001221221122211221221112221111111221112112122212211121221222112222211112211111111111111111", "positions_angstrom": [[1.661, 2.859, 9.61], [2.34, 8.429, 9.205], [0.545, 3.571, 8.727], [7.028, 0.105, 15.788], [10.105, 4.259, 9.874], [5.511, 1.974, 14.332], [7.278, 0.281, 10.831], [4.433, 6.752, 5.14], [5.133, 9.379, 5.636], [0.239, 4.091, 16.692], [4.849, 5.462, 9.389], [8.696, 4.968, 10.27], [7.265, 6.62, 16.156], [8.955, 9.348, 6.776], [0.401, 0.594, 13.773], [5.259, 4.156, 5.196], [0.738, 5.319, 15.703], [6.04, 7.608, 15.682], [2.301, 5.177, 15.358], [5.724, 0.281, 10.258], [7.107, 0.205, 12.403], [8.358, 6.497, 8.03], [2.304, 9.84, 11.911], [8.257, 1.413, 10.039], [6.289, 8.358, 14.287], [4.256, 7.725, 7.577], [8.8, 6.459, 9.582], [8.584, 5.051, 11.85], [6.817, 6.023, 7.954], [4.929, 4.128, 15.704], [8.904, 5.964, 18.186], [4.352, 10.266, 15.847], [4.564, 0.075, 9.123], [9.848, 2.943, 7.752], [9.446, 10.3, 7.99], [2.462, 0.908, 11.365], [4.066, 5.213, 5.574], [1.934, 1.31, 9.904], [5.896, 3.523, 7.606], [5.955, 1.586, 5.681], [10.474, 4.151, 5.463], [6.244, 3.152, 6.06], [1.408, 8.662, 7.813], [2.59, 8.597, 5.573], [10.284, 9.016, 5.851], [8.441, 7.936, 7.35], [6.162, 3.163, 15.205], [3.66, 9.569, 12.705], [6.064, 0.06, 6.294], [7.864, 3.404, 5.874], [1.165, 8.214, 6.28], [2.559, 4.74, 5.126], [1.379, 4.453, 7.629], [0.427, 0.655, 9.778], [1.74, 8.864, 10.654], [1.242, 4.994, 6.078], [0.971, 6.608, 6.109], [2.596, 6.804, 9.231], [5.722, 10.316, 16.729], [9.363, 0.275, 9.516], [3.25, 1.052, 8.961], [7.282, 4.276, 9.742], [9.262, 3.897, 6.538], [3.867, 6.323, 8.367], [3.794, 9.183, 9.385], [5.434, 0.229, 7.794], [4.122, 8.143, 5.979], [8.459, 9.624, 10.356], [6.134, 4.733, 8.667], [9.126, 5.378, 7.18], [7.634, 10.082, 6.137], [3.843, 5.244, 7.173], [3.89, 2.276, 18.802], [5.54, 7.672, 22.057], [5.538, 10.395, 21.864], [7.307, 7.26, 18.327], [9.039, 7.671, 22.056], [7.291, 5.185, 23.818], [0.582, 2.591, 18.044], [0.508, 3.798, 19.735], [9.042, 10.395, 21.864], [0.289, 2.744, 23.868], [9.039, 3.892, 23.445], [8.831, 10.099, 19.765], [8.99, 10.256, 16.431], [3.788, 5.186, 23.819], [9.037, 2.421, 22.056], [0.5, 7.505, 18.252], [3.788, 7.994, 23.871], [7.289, 2.744, 23.874], [9.161, 4.744, 19.791], [5.521, 6.095, 18.132], [2.299, 6.255, 18.061], [9.041, 9.141, 23.447], [0.29, 7.994, 23.87], [0.29, 10.436, 23.821], [1.759, 1.02, 14.566], [2.223, 5.044, 19.726], [1.813, 9.042, 17.942], [0.382, 6.321, 20.026], [7.447, 1.12, 20.28], [7.232, 6.302, 20.166], [0.129, 9.01, 19.816], [0.288, 5.186, 23.819], [2.04, 3.891, 23.445], [5.532, 4.934, 19.819], [2.55, 3.645, 17.998], [8.384, 0.652, 18.094], [7.289, 10.434, 23.821], [5.491, 3.39, 18.404], [10.155, 1.875, 13.155], [9.041, 5.145, 21.861], [3.845, 6.257, 20.294], [2.04, 10.394, 21.864], [5.54, 5.146, 21.862], [5.54, 2.421, 22.058], [5.512, 0.834, 17.98], [5.54, 3.892, 23.445], [7.289, 6.557, 22.345], [9.035, 3.255, 18.256], [7.198, 2.913, 16.475], [0.281, 1.118, 19.919], [2.04, 2.42, 22.056], [3.786, 3.717, 20.213], [3.79, 2.745, 23.871], [3.789, 1.305, 22.347], [7.231, 2.279, 18.605], [7.29, 7.993, 23.872], [2.038, 5.145, 21.862], [2.04, 9.141, 23.446], [7.344, 3.808, 20.007], [4.561, 6.952, 15.68], [0.288, 6.556, 22.344], [5.54, 9.142, 23.447], [0.288, 1.306, 22.346], [2.039, 7.672, 22.054], [3.789, 10.435, 23.822], [0.097, 0.949, 16.848], [3.532, 0.941, 20.235], [1.742, 10.308, 19.674], [0.31, 6.74, 16.337], [7.288, 1.306, 22.347], [3.789, 6.557, 22.344], [3.806, 5.476, 16.717], [7.301, 4.043, 14.326], [9.115, 3.665, 13.276], [9.079, 8.342, 12.752], [9.186, 8.62, 17.58], [8.528, 4.706, 16.39], [2.192, 10.432, 16.321], [10.078, 4.986, 14.557], [5.998, 5.895, 12.823], [0.894, 9.906, 12.729], [2.303, 1.141, 18.036], [7.357, 8.832, 19.568], [4.849, 9.047, 19.854], [3.085, 3.031, 13.626], [6.059, 8.669, 17.048], [9.884, 10.143, 14.644], [5.46, 10.333, 13.73]]}, "structure_after_r2SCAN": {"cell_angstrom": [10.5, 10.5, 29.0], "elements": "O Si Si O O O Si O O O O Si O Si Si O Si Si O O O Si Si O O O O O O O O O Si O O O Si Si O O O Si O O O O Si O Si O Si O O O O Si O O Si Si O O Si Si O O Si O Si O O O Hf O O Hf O O Hf O O O Hf Hf Hf O O Hf O O Hf O O Hf O O O Hf O O O O O O Hf Hf O O O O O O O O O O O Hf Hf O O O O O O Hf Hf O O Hf O O Hf Hf Hf O O O O Hf O Hf Hf Hf O Lu Tl O Lu Lu O Tl O O O Tl Tl O O Lu", "tags": "1101111001111010111110111011011110010100000000110000011001111100100100001221221122211221221112221111111221112112122212211121221222112222211112211111111111111111", "positions_angstrom": [[1.629, 2.797, 9.599], [2.307, 8.4, 9.208], [0.545, 3.571, 8.727], [6.682, -0.372, 15.838], [10.113, 4.268, 9.865], [5.273, 1.571, 14.336], [7.245, 0.059, 10.877], [4.433, 6.752, 5.14], [5.133, 9.379, 5.636], [-0.108, 3.633, 16.782], [4.848, 5.463, 9.384], [8.686, 4.933, 10.287], [6.892, 6.158, 16.264], [8.955, 9.348, 6.776], [0.098, 0.301, 13.862], [5.259, 4.156, 5.196], [0.387, 4.866, 15.801], [5.678, 7.142, 15.772], [1.949, 4.738, 15.45], [5.72, 0.174, 10.259], [6.997, -0.222, 12.423], [8.358, 6.497, 8.03], [2.112, 9.742, 11.948], [8.226, 1.276, 10.2], [5.937, 7.875, 14.36], [4.256, 7.725, 7.577], [8.778, 6.43, 9.593], [8.538, 4.912, 11.864], [6.817, 6.023, 7.954], [4.56, 3.65, 15.762], [8.514, 5.478, 18.287], [4.027, 9.84, 15.881], [4.557, 0.025, 9.133], [9.848, 2.943, 7.752], [9.446, 10.3, 7.99], [2.331, 0.816, 11.43], [4.066, 5.213, 5.574], [1.888, 1.254, 9.949], [5.896, 3.523, 7.606], [5.955, 1.586, 5.681], [10.474, 4.151, 5.463], [6.244, 3.152, 6.06], [1.408, 8.662, 7.813], [2.59, 8.597, 5.573], [10.284, 9.016, 5.851], [8.441, 7.936, 7.35], [5.846, 2.766, 15.251], [3.443, 9.39, 12.747], [6.064, 0.06, 6.294], [7.864, 3.404, 5.874], [1.165, 8.214, 6.28], [2.559, 4.74, 5.126], [1.379, 4.453, 7.629], [0.381, 0.607, 9.798], [1.652, 8.813, 10.626], [1.242, 4.994, 6.078], [0.971, 6.608, 6.109], [2.58, 6.78, 9.214], [5.376, 9.847, 16.794], [9.329, 0.188, 9.553], [3.249, 1.017, 9.049], [7.29, 4.238, 9.708], [9.262, 3.897, 6.538], [3.867, 6.323, 8.367], [3.764, 9.142, 9.387], [5.434, 0.229, 7.794], [4.122, 8.143, 5.979], [8.428, 9.471, 10.292], [6.134, 4.733, 8.667], [9.126, 5.378, 7.18], [7.634, 10.082, 6.137], [3.843, 5.244, 7.173], [3.521, 1.776, 18.907], [5.151, 7.133, 22.154], [5.15, 9.856, 21.96], [6.911, 6.753, 18.435], [8.65, 7.132, 22.152], [6.902, 4.646, 23.915], [0.223, 2.119, 18.119], [0.143, 3.274, 19.822], [8.653, 9.856, 21.961], [-0.1, 2.206, 23.965], [8.65, 3.353, 23.542], [8.485, 9.622, 19.839], [8.67, 9.779, 16.498], [3.399, 4.647, 23.915], [8.648, 1.882, 22.152], [0.144, 7.018, 18.356], [3.4, 7.455, 23.967], [6.9, 2.205, 23.97], [8.798, 4.231, 19.88], [5.121, 5.581, 18.217], [1.924, 5.767, 18.161], [8.652, 8.602, 23.544], [-0.099, 7.455, 23.967], [-0.099, 9.897, 23.918], [1.428, 0.678, 14.716], [1.844, 4.543, 19.824], [1.447, 8.566, 18.02], [-0.009, 5.792, 20.122], [7.087, 0.616, 20.354], [6.818, 5.797, 20.258], [-0.226, 8.492, 19.919], [-0.101, 4.647, 23.915], [1.651, 3.352, 23.542], [5.157, 4.418, 19.92], [2.202, 3.168, 18.082], [8.005, 0.151, 18.142], [6.9, 9.895, 23.918], [5.126, 2.886, 18.5], [9.842, 1.594, 13.281], [8.652, 4.606, 21.958], [3.466, 5.735, 20.382], [1.651, 9.855, 21.96], [5.151, 4.607, 21.959], [5.151, 1.882, 22.155], [5.165, 0.34, 18.057], [5.151, 3.353, 23.542], [6.9, 6.018, 22.442], [8.68, 2.761, 18.334], [6.852, 2.489, 16.527], [-0.118, 0.589, 20.0], [1.651, 1.881, 22.152], [3.4, 3.196, 20.312], [3.4, 2.206, 23.968], [3.4, 0.766, 22.443], [6.875, 1.785, 18.689], [6.901, 7.454, 23.969], [1.65, 4.606, 21.959], [1.651, 8.602, 23.543], [6.984, 3.302, 20.096], [4.21, 6.462, 15.747], [-0.1, 6.017, 22.441], [5.151, 8.603, 23.544], [-0.101, 0.767, 22.442], [1.65, 7.133, 22.151], [3.4, 9.896, 23.918], [-0.254, 0.461, 16.939], [3.16, 0.414, 20.323], [1.366, 9.812, 19.765], [-0.053, 6.278, 16.439], [6.9, 0.767, 22.444], [3.4, 6.018, 22.441], [3.455, 4.998, 16.829], [6.955, 3.695, 14.382], [8.762, 3.38, 13.261], [8.824, 8.078, 12.773], [8.884, 8.161, 17.631], [8.189, 4.257, 16.461], [1.862, 9.969, 16.409], [9.721, 4.562, 14.656], [5.572, 5.672, 12.951], [0.665, 9.755, 12.703], [1.936, 0.659, 18.136], [7.025, 8.332, 19.634], [4.505, 8.544, 19.959], [2.774, 2.687, 13.762], [5.682, 8.204, 17.118], [9.584, 9.779, 14.663], [5.284, 9.97, 13.807]]}, "run_times": ["melt and quench of 2 cells with the learned potential PET-MAD, 64 runs (160 atoms): 1,968 to 5,215 s each on 4 vCPUs (AMD EPYC, Intel Xeon).", "r²SCAN relaxation, 125 runs (160 atoms): 128 to 1,288 s each on 16 vCPUs (AMD EPYC, Intel Xeon).", "HSE06 single point, 4 runs (160 atoms): 514 to 918 s each on 16 vCPUs (AMD EPYC, Intel Xeon)."]}